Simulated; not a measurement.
{"formula": "GaN", "space_group": "P6_3mc", "property": "a dopant's or impurity's charge states, levels and formation energy", "of": {"defect": "Ag on Ga's site"}, "series": ["Guests on Ga's site in GaN (P6_3mc)", "Ag on Ga's site in different crystals"], "results": {"r²SCAN": {"method": {"name": "r²SCAN supercell at one k-point, searched from several starting structures in PBEsol, corrected for its size, and set against HSE06's band edges, with the energies of the states that are stable or nearly so from a larger supercell of 140 atoms", "program": "VASP 6.6.1 for the supercells and the alignment of the band edges, and our DFT code for the host's permittivities, gap in HSE06 and competing phases, with our own scripts for the search, the relaxations and the size correction", "known_error": "As it's run here, against 33 measured levels of 4d and 5d metals on a site (21 in Si or Ge), this method was 0.18 eV off on average, or 14% of the gap (35% at worst), and mostly too high, where guessing mid-gap is 26% off. Any that it didn't find in the gap (5) count as at its edge. That passed our mark. The tests of the method as it's run here weren't blind: the calculation, and our rules for which values count, were refined after results on those cases had been seen, though nothing was fitted to them. Localised holes have come out as much as 0.8 eV too deep, which for Zn in Ga₂O₃ was 108% of the measured depth. Formation energies were checked only for 8 interstitial 3d metals in Si, and were 0.43 eV (16%) from measured ones on average, and mostly too low.", "formation_energies": "They are VASP's, all lowered by 0.03 eV, which is our DFT code's difference from it on single points at a charge of −2, each with its own elements. That is because VASP's PAW files here are lighter."}, "values": {"host_band_gap_in_HSE06_eV": 3.21, "stable_charges": [1, 0, -1, -2], "transition_levels": [{"charges": "+1/0", "above_valence_band_eV": 0.85, "below_conduction_band_eV": 2.37}, {"charges": "0/-1", "above_valence_band_eV": null, "below_conduction_band_eV": null}, {"charges": "-1/-2", "rests_on": "the carrier's orbital in the distorted cell without it, which avoids self-interaction", "above_valence_band_eV": 2.16, "below_conduction_band_eV": 1.05, "kind": "hole localised at the defect"}], "formation_energy_with_fermi_level_at_valence_band_top_eV": {"+1": 5.01, "0": 5.86, "-1": 7.22, "-2": 9.38}, "formation_energy_with_fermi_level_in_mid_gap_eV": 5.62, "growth_for_these_energies": {"favours_the_defect": "most", "chemical_potentials_from_elements_at_0_K_eV": {"Ag": 0.0, "Ga": -0.27}, "in_equilibrium_with": ["elemental Ag", "N₂ gas at 1000 K and 1 bar"]}, "unpaired_electrons": {"+1": 3, "0": 2, "-1": 1, "-2": 0}}, "bader_charges": {"method": "Bader's partition of r²SCAN's density in our DFT code, on VASP's structures and spins, in units of e. They are usually much smaller than formal charges.", "by_the_cell's_charge": {"+1": {"guest": 0.79, "atom_that_it_replaces": 1.67, "nearest_neighbours": [{"element": "N", "count": 4, "mean_charge": -1.39, "in_the_perfect_crystal": -1.67}]}, "0": {"guest": 0.7, "atom_that_it_replaces": 1.67, "nearest_neighbours": [{"element": "N", "count": 4, "mean_charge": -1.48, "in_the_perfect_crystal": -1.67}]}, "−2": {"guest": 0.38, "atom_that_it_replaces": 1.67, "nearest_neighbours": [{"element": "N", "count": 4, "mean_charge": -1.65, "in_the_perfect_crystal": -1.67}]}}}, "second_code": {"method": "Our DFT code repeated the stable states in r²SCAN as single points on VASP's structures and spins, with its own PAW files and its own energies of the elements. It then searched each for a lower electronic state, with the spin free and the atoms held. The structures, the band edges, any change in a larger supercell and any hydrogen-like estimate are taken from the first calculation, so those aren't checked. For a localised carrier only the closed shell at its structure was repeated, since its energy is taken from that.", "levels_above_valence_band": {"(+1/0)": {"VASP_eV": 0.85, "dft_eV": 0.85, "difference_as_percent_of_the_gap": 0.0}, "(−1/−2)": {"VASP_eV": 2.16, "dft_eV": 2.12, "difference_as_percent_of_the_gap": -1.3}}, "formation_energy_from_the_elements_in_mid_gap": {"VASP_eV": 5.91, "dft_eV": 5.89, "difference_as_percent": -0.4}, "search_by_charge": {"+1": "It found no state more than 0.05 eV lower.", "0": "It found no state more than 0.05 eV lower.", "−2": "It found no state more than 0.05 eV lower."}}}, "HSE06": {"method": {"name": "HSE06 supercell at one k-point, with the atoms relaxed from where r²SCAN left them after a search in PBEsol, and corrected for its size, with r²SCAN's changes of energy in a larger supercell of 140 atoms", "program": "Our DFT code, after the semilocal runs in VASP 6.6.1, with our own scripts for the search, the relaxations and the size correction", "known_error": "As it's run here, against 33 measured levels of 4d and 5d metals on a site (21 in Si or Ge), this method was 0.12 eV off on average, or 10% of the gap (32% at worst), and mostly too high, where guessing mid-gap is 26% off. Any that it didn't find in the gap (6) count as at its edge. That passed our mark. The tests of the method as it's run here weren't blind: the calculation, and our rules for which values count, were refined after results on those cases had been seen, though nothing was fitted to them. It usually binds a localised hole less deeply than the study in r²SCAN does."}, "values": {"host_band_gap_eV": 3.21, "stable_charges": [1, 0, -1, -2], "transition_levels": [{"charges": "+1/0", "above_valence_band_eV": 0.69, "below_conduction_band_eV": 2.52}, {"charges": "0/-1", "above_valence_band_eV": 1.23, "below_conduction_band_eV": 1.99}, {"charges": "-1/-2", "above_valence_band_eV": 1.83, "below_conduction_band_eV": 1.38}], "capture_of_a_carrier": {"charge_before": -1, "captures": "electron", "zero_phonon_line_eV": 1.38, "relaxation_energy_eV": 0.47, "mean_phonon_energy_meV": 68, "huang_rhys_factor": 6.9, "classical_barrier_to_nonradiative_capture_eV": 0.45, "emission_peak_if_radiative_eV": 0.91, "emission_width_at_300_K_eV": 0.45}}}, "DD-RSH-CAM": {"method": {"name": "DD-RSH-CAM supercell at one k-point, with the atoms relaxed from where r²SCAN left them after a search in PBEsol, and corrected for its size, with r²SCAN's changes of energy in a larger supercell of 140 atoms", "program": "Our DFT code, after the semilocal runs in VASP 6.6.1, with our own scripts for the search, the relaxations and the size correction", "known_error": "As it's run here, against 31 measured levels of 4d and 5d metals on a site (21 in Si or Ge), this method was 0.17 eV off on average, or 13% of the gap (32% at worst), and mostly too high, where guessing mid-gap is 25% off. Any that it didn't find in the gap (6) count as at its edge. That passed our mark. It gave no value for 2 more. The tests of the method as it's run here weren't blind: the calculation, and our rules for which values count, were refined after results on those cases had been seen, though nothing was fitted to them. Localised holes have come out over 1 eV too deep, which for Li in MgO is over 150% of the measured depth."}, "values": {"host_band_gap_eV": 3.63, "stable_charges": [1, 0, -1, -2], "transition_levels": [{"charges": "+1/0", "above_valence_band_eV": 1.16, "below_conduction_band_eV": 2.47}, {"charges": "0/-1", "above_valence_band_eV": 1.61, "below_conduction_band_eV": 2.02}, {"charges": "-1/-2", "above_valence_band_eV": 2.18, "below_conduction_band_eV": 1.45}], "capture_of_a_carrier": {"charge_before": 0, "captures": "electron", "zero_phonon_line_eV": 2.02, "relaxation_energy_eV": 0.4, "mean_phonon_energy_meV": 63, "huang_rhys_factor": 6.4, "classical_barrier_to_nonradiative_capture_eV": 1.64, "emission_peak_if_radiative_eV": 1.62, "emission_width_at_300_K_eV": 0.41}}}}, "agreement": "The functionals r²SCAN, HSE06 and DD-RSH-CAM agree that this defect can turn positive (a donor level) or negative (an acceptor level), and that it is stable at a charge of +1, 0, −1 and −2. A level counts here however deep it is, and needn't dope the crystal. Of the levels that can be compared, (+1/0) differs most: r²SCAN, HSE06 and DD-RSH-CAM put it 26%, 21% and 32% of the way up their gaps, and differ by 11% of the gap. Levels that aren't settled in r²SCAN are left out of this comparison, and may differ more. These results aren't independent: the hybrids start from r²SCAN's structures and spins, or from each other's, and try no other charge, and r²SCAN takes HSE06's band edges.", "formation_energy_from_the_elements_in_mid_gap": {"about": "The guest comes from its element at 0 K, and any atom that it replaces returns to its own, so no compound limits their chemical potentials. The Fermi level is in the middle of HSE06's gap, and each method has its own lowest charge there. The elements have r²SCAN's structures and magnetic orders in each method, but for weak moments and moves worth under 0.05 eV, and any change that r²SCAN found in a larger supercell is added in each. Unless it's noted otherwise, the r²SCAN and rev-vdW-DF2 values are VASP's, shifted by our DFT code's difference from it on single points in r²SCAN. The HSE06 value comes from the same code and supercells as its levels, with no dispersion forces. The rev-vdW-DF2 value comes from single points in VASP on r²SCAN's structures and spins, at each charge within 0.5 eV of the lowest in r²SCAN. HSE06's and rev-vdW-DF2's formation energies haven't been checked against measurements.", "r²SCAN": {"program": "VASP, shifted towards our DFT code", "charge": -1, "energy_eV": 5.89}, "HSE06": {"program": "our DFT code", "charge": -1, "energy_eV": 6.21, "by_charge_with_fermi_level_at_valence_band_top_eV": {"+1": 5.9, "0": 6.59, "−1": 7.82, "−2": 9.65}}, "rev-vdW-DF2": {"no_value": "In r²SCAN the state in mid-gap has a localised carrier that this functional isn't expected to hold, so it wasn't run."}, "agreement": {"on_the_sign": "they agree", "spread_eV": 0.32, "spread_as_percent_of_the_mean_size": 5}}, "explaining_quantities": {"about": "These are for the first supercell, and the charges that came out stable, except those whose energy is only an estimate. Each functional relaxes from the last one's structure, and stops once it's predicted to gain under 8 meV more (16 in r²SCAN, after its first step), so distances may be a few hundredths of an Å off its own minimum, or still the last one's. One k-point can split bonds that should be equal, by as much as 6% for a soft centre in a narrow gap, and so a splitting of that size doesn't show a real distortion. A guest's move off its site may be false too. Orbitals are Kohn–Sham ones at the supercell's one k-point, which misses the band edges, and count from that functional's own valence-band top with no correction for the cell's charge, so they aren't transition levels. The nearest atoms needn't all be bonded.", "host_band_edges_on_r²SCAN's_structure_with_the_mean_potentials_aligned": {"r²SCAN": {"valence_band_top_eV": 0.0, "conduction_band_bottom_eV": 2.33}, "HSE06": {"valence_band_top_eV": -0.56, "conduction_band_bottom_eV": 2.65}}, "host_static_permittivity_in_r²SCAN_principal_values": [9.6, 9.6, 10.6], "r²SCAN": {"moments_and_shares": "within VASP's atomic spheres", "nearest_atoms_of_the_replaced_atom_Å": {"N": [1.95, 1.95, 1.95, 1.95]}, "by_charge": {"+1": {"nearest_atoms_Å": {"N": [2.12, 2.13, 2.13, 2.13]}, "guest_off_its_site_Å": 0.02, "largest_move_of_a_host_atom_Å": 0.19, "the_cell's_moment_μB": 3, "moment_on_the_guest_μB": 0.56, "highest_filled_orbital": {"eV": -0.16, "percent_on_the_guest": 5}, "lowest_empty_orbital": {"eV": 0.42, "percent_on_the_guest": 30}}, "0": {"nearest_atoms_Å": {"N": [2.15, 2.16, 2.16, 2.16]}, "guest_off_its_site_Å": 0.04, "largest_move_of_a_host_atom_Å": 0.23, "the_cell's_moment_μB": 2, "moment_on_the_guest_μB": 0.42, "highest_filled_orbital": {"eV": 0.45, "percent_on_the_guest": 33}, "lowest_empty_orbital": {"eV": 0.78, "percent_on_the_guest": 32}}, "-1": {"nearest_atoms_Å": {"N": [2.14, 2.18, 2.2, 2.2]}, "guest_off_its_site_Å": 0.06, "largest_move_of_a_host_atom_Å": 0.3, "percent_of_the_trapped_carrier_on_the_guest": 44}, "-2": {"nearest_atoms_Å": {"N": [2.2, 2.24, 2.25, 2.26]}, "guest_off_its_site_Å": 0.15, "largest_move_of_a_host_atom_Å": 0.39, "the_cell's_moment_μB": 0, "highest_filled_orbital": {"eV": 1.38, "percent_on_the_guest": 37}, "lowest_empty_orbital": {"eV": 3.47, "percent_on_the_guest": 1}}}}, "HSE06": {"moments_and_shares": "Hirshfeld's and Voronoi's, in our DFT code", "nearest_atoms_of_the_replaced_atom_Å": {"N": [1.95, 1.95, 1.95, 1.95]}, "by_charge": {"+1": {"nearest_atoms_Å": {"N": [2.13, 2.14, 2.14, 2.14]}, "guest_off_its_site_Å": 0.02, "largest_move_of_a_host_atom_Å": 0.2, "the_cell's_moment_μB": 3, "moment_on_the_guest_μB": 0.6, "highest_filled_orbital": {"eV": -0.24, "percent_on_the_guest": 2}, "lowest_empty_orbital": {"eV": 1.2, "percent_on_the_guest": 22}}, "0": {"nearest_atoms_Å": {"N": [2.14, 2.15, 2.15, 2.16]}, "guest_off_its_site_Å": 0.05, "largest_move_of_a_host_atom_Å": 0.23, "the_cell's_moment_μB": 2, "moment_on_the_guest_μB": 0.47, "highest_filled_orbital": {"eV": 0.43, "percent_on_the_guest": 21}, "lowest_empty_orbital": {"eV": 1.48, "percent_on_the_guest": 26}}, "-1": {"nearest_atoms_Å": {"N": [2.15, 2.19, 2.19, 2.2]}, "guest_off_its_site_Å": 0.07, "largest_move_of_a_host_atom_Å": 0.31, "the_cell's_moment_μB": 1, "moment_on_the_guest_μB": 0.29, "highest_filled_orbital": {"eV": 0.75, "percent_on_the_guest": 23}, "lowest_empty_orbital": {"eV": 1.98, "percent_on_the_guest": 29}}, "-2": {"nearest_atoms_Å": {"N": [2.21, 2.23, 2.24, 2.25]}, "guest_off_its_site_Å": 0.12, "largest_move_of_a_host_atom_Å": 0.37, "the_cell's_moment_μB": 0, "highest_filled_orbital": {"eV": 1.25, "percent_on_the_guest": 27}, "lowest_empty_orbital": {"eV": 4.36, "percent_on_the_guest": 1}}}}, "DD-RSH-CAM": {"moments_and_shares": "Hirshfeld's and Voronoi's, in our DFT code", "nearest_atoms_of_the_replaced_atom_Å": {"N": [1.95, 1.95, 1.95, 1.95]}, "by_charge": {"+1": {"nearest_atoms_Å": {"N": [2.15, 2.16, 2.16, 2.16]}, "guest_off_its_site_Å": 0.01, "largest_move_of_a_host_atom_Å": 0.22, "the_cell's_moment_μB": 3, "moment_on_the_guest_μB": 0.51, "highest_filled_orbital": {"eV": -0.28, "percent_on_the_guest": 1}, "lowest_empty_orbital": {"eV": 2.02, "percent_on_the_guest": 20}}, "0": {"nearest_atoms_Å": {"N": [2.15, 2.15, 2.17, 2.19]}, "guest_off_its_site_Å": 0.06, "largest_move_of_a_host_atom_Å": 0.25, "the_cell's_moment_μB": 2, "moment_on_the_guest_μB": 0.41, "highest_filled_orbital": {"eV": 0.54, "percent_on_the_guest": 18}, "lowest_empty_orbital": {"eV": 2.22, "percent_on_the_guest": 24}}, "-1": {"nearest_atoms_Å": {"N": [2.16, 2.19, 2.21, 2.21]}, "guest_off_its_site_Å": 0.06, "largest_move_of_a_host_atom_Å": 0.32, "the_cell's_moment_μB": 1, "moment_on_the_guest_μB": 0.26, "highest_filled_orbital": {"eV": 0.78, "percent_on_the_guest": 20}, "lowest_empty_orbital": {"eV": 2.72, "percent_on_the_guest": 26}}, "-2": {"nearest_atoms_Å": {"N": [2.22, 2.24, 2.24, 2.26]}, "guest_off_its_site_Å": 0.12, "largest_move_of_a_host_atom_Å": 0.38, "the_cell's_moment_μB": 0, "highest_filled_orbital": {"eV": 1.22, "percent_on_the_guest": 23}, "lowest_empty_orbital": {"eV": 4.89, "percent_on_the_guest": 1}}}}}, "structure": {"host": {"relaxed_in": "r²SCAN", "relaxed_by": "our DFT code", "cell": {"a": 3.184, "c": 5.184}, "sites": [["Ga", "2b", "1/3", "2/3", 0], ["N", "2b", "1/3", "2/3", 0.3768]], "starting_structure": "a calculated one from the Materials Project"}, "defect_in_r²SCAN": {"supercell_vectors_Å": [[9.552, 0.0, 0.0], [4.776, 8.272, 0.0], [0.0, 0.0, 10.369]], "the_16_nearest_atoms_from_the_guest_by_charge_Å": {"+1": [["N", -1.73, -1.0, -0.71], ["N", 0.01, 0.0, 2.13], ["N", 1.76, -0.99, -0.7], ["N", 0.02, 2.01, -0.71], ["Ga", -3.21, 0.03, 0.01], ["Ga", -1.58, -2.79, 0.01], ["Ga", -1.6, 2.79, 0.01], ["Ga", -1.62, -0.94, 2.62], ["Ga", 1.62, -2.79, 0.01], ["N", 0.01, 0.0, -3.22], ["Ga", 0.01, 1.88, 2.62], ["Ga", 1.65, 2.78, 0.01], ["Ga", 1.64, -0.94, 2.62], ["Ga", -1.6, -0.93, -2.65], ["Ga", 0.01, 1.86, -2.65], ["Ga", 3.24, 0.03, 0.01]], "0": [["N", -0.03, 0.07, 2.15], ["N", -0.02, 2.04, -0.71], ["N", -1.75, -1.0, -0.75], ["N", 1.74, -1.02, -0.77], ["Ga", 1.58, -0.9, 2.58], ["Ga", 3.17, 0.01, -0.04], ["Ga", 1.59, -2.76, -0.04], ["Ga", -1.63, -0.9, 2.59], ["Ga", -1.61, -2.77, -0.03], ["Ga", -3.21, 0.03, -0.02], ["Ga", 1.59, 2.79, -0.01], ["Ga", -0.02, 1.85, -2.64], ["Ga", -1.63, 2.8, -0.01], ["Ga", -0.03, 1.91, 2.61], ["Ga", 1.6, -0.93, -2.67], ["N", -0.01, 0.01, -3.26]], "-1": [["N", -1.72, -0.99, -0.79], ["N", 1.75, -1.03, -0.79], ["N", 0.0, 0.01, 2.2], ["N", -0.02, 2.05, -0.79], ["Ga", 1.59, -0.92, 2.57], ["Ga", -1.6, -0.92, 2.57], ["Ga", -0.01, 1.85, 2.57], ["Ga", 3.17, -0.01, -0.07], ["Ga", -1.59, -2.75, -0.06], ["Ga", -3.18, 0.01, -0.06], ["Ga", 1.6, -2.75, -0.06], ["Ga", 1.57, 2.77, -0.07], ["Ga", -1.59, 2.77, -0.06], ["Ga", 1.59, -0.92, -2.68], ["Ga", -0.01, 1.85, -2.67], ["Ga", -1.59, -0.91, -2.7]], "-2": [["N", -0.03, -0.03, 2.2], ["N", -0.03, 2.05, -0.89], ["N", 1.77, -1.06, -0.89], ["N", -1.79, -1.05, -0.88], ["Ga", -0.03, 1.81, 2.49], ["Ga", 1.57, -0.95, 2.49], ["Ga", -1.63, -0.95, 2.49], ["Ga", 1.55, 2.73, -0.15], ["Ga", 3.14, -0.04, -0.15], ["Ga", -1.6, 2.73, -0.15], ["Ga", 1.57, -2.76, -0.15], ["Ga", -3.19, -0.04, -0.15], ["Ga", -1.62, -2.76, -0.15], ["Ga", -0.03, 1.82, -2.74], ["Ga", 1.57, -0.95, -2.74], ["Ga", -1.63, -0.95, -2.74]]}}}, "notes": {"on all the methods": ["Charges from +2 to −4 were calculated, in a supercell of 72 atoms whose images lie 9.6 Å apart. There, at one mean-value k-point, away from Γ, VASP relaxed 44 defect structures with PBEsol, and then, with r²SCAN, the best at each charge that the defect held. A relaxation stops, often at its first step in the second functional, once it is predicted to gain under 4 meV more in the first or 8 meV in the second (16 after its first step), and that gain is counted. One that runs out of steps may have up to 50 meV left. The size correction (after Kumagai and Oba) uses a static permittivity of 9.6 to 10.6 by axis. Of the structures in PBEsol, 16 began from random distortions, at charges of +1, 0, −1 and −2. Where PBEsol left other forms near the best there, the lowest few were relaxed in r²SCAN too. That stage found no clearly lower state that is counted.", "Only the nearest neighbours are listed, so longer bonds may be left out.", "Every value leaves out spin–orbit coupling, which in r²SCAN hardly changes the host's gap.", "The host was relaxed with its symmetry kept. On a coarser k-mesh that both codes took, VASP's gap with the supercell's PAW files differs from our DFT code's in HSE06 by −0.009 eV (−0.3%), and in DD-RSH-CAM by −0.003 eV (−0.1%).", "DD-RSH-CAM's share of exact exchange comes from the electronic permittivity in r²SCAN, and wasn't made self-consistent. Fitted to the screening in the random-phase approximation on r²SCAN's bands, its inverse range is 1.44 Å⁻¹.", "The search can still miss a lower structure. In 91 settled defects of a random sample, twelve further random starting structures at each charge that they held lowered the least energy at some Fermi level by over 0.1 eV in 11, in r²SCAN's first supercell. The median of those falls was 0.4 eV (17% of the gap), and the largest 1.9 eV. Counting unstable charges too, 27 of 424 states fell by over 0.1 eV. This record's values include no such further random structures.", "To scale any error here, 0.1 eV is 3.1% of this crystal's gap in HSE06. The tests and other runs of ours that the methods' notes cite mostly used earlier builds of the programs."], "on r²SCAN": ["Aligned by the mean electrostatic potential, HSE06's valence-band top lies 0.56 eV below r²SCAN's, and its conduction-band bottom 0.32 eV above r²SCAN's, whose gap is 2.33 eV with the supercell's settings. Unless it is said below, a deep level stays put while those edges move, so its depth changes by that edge's shift.", "With r²SCAN, VASP also relaxed the states that are stable or nearly so in a larger supercell, of 140 atoms whose images lie 12.2 Å apart, and corrected them likewise. That changed their energies by +0.09 eV at +1, +0.13 eV at 0, +0.08 eV at −1, +0.08 eV at −1 with the hole trapped and −0.23 eV at −2. The results include those changes, while the structures are the first cell's. Any other charge takes the change of the nearest one that was repeated without a trapped carrier. Counting from the valence-band top, the first cell alone gave (+1/0) at 0.81 eV; (0/−1) unsettled at 1.41 eV; (−1/−2) at 2.47 eV. A still larger cell might move (−1/−2) by up to as much again, either way.", "The level (0/−1) isn't settled, since if the localised hole comes out too deep, it comes out too near the valence band. The crossing (0/−2) doesn't depend on that, and lies 1.76 eV above the valence-band top. At the level (−1/−2) the hole is localised on and around one Ag (one with 4 N neighbours). Its energy is taken from the orbital that it empties, in the distorted cell with that orbital filled, since r²SCAN would spread it out, and moves with the valence-band top from r²SCAN to HSE06.", "At a charge of −2, it has 4 N at 2.20 to 2.26 Å, where Ga had 4 N at 1.95 Å. At a charge of 0, with two unpaired electrons and 71% of the atoms' spin on one Ag and three N, it has 4 N at 2.15 Å, where Ga had 4 N at 1.95 Å. At a charge of +1, with three unpaired electrons and 82% of the atoms' spin on one Ag and four N, it has 4 N at 2.13 Å, where Ga had 4 N at 1.95 Å. At a charge of −1 the defect has the localised hole. 44% of its orbital is on one Ag, with 31% in all on two N nearby. The Ag's 4 bonds to N, of 2.20 to 2.26 Å, shorten by between 0.01 and 0.12 Å.", "The following capture's numbers are only for information, and aren't settled, since the carrier is loosely trapped, and in an earlier test in GaN such a one's emission came out 0.8 eV too low, or 23% of its gap. At a charge of −1 the defect can capture an electron from the conduction-band bottom, which frees 1.05 eV. The atoms then move, by 1.2 amu^½ Å in mass-weighted distance, and give 0.44 eV to phonons, so the emission peaks at 0.61 eV. That relaxation includes its change of +0.05 eV from the first supercell to the larger one in r²SCAN, since that cell changed the two charges' energies unequally. Of the first supercell's 0.39 eV, 0.16 eV is the correction for the cell's size, mostly for the ions' polarisation beyond it. The motion and its forces are only those within the cell. By the forces that set off that motion, the phonons' mean energy is 67 meV, and so the Huang–Rhys factor is 6.5. That makes the band 0.41 eV wide at half its height in the cold, and 0.44 eV at 300 K. The two states' parabolas cross 0.21 eV up, which is the classical barrier to capture without light. Any error in HSE06's gap passes into these energies.", "Where Ag has a partly filled d or f shell, its levels are less sure, since r²SCAN misplaces such a shell.", "These numbers aren't settled, and are only for information. Counted from the valence-band top, the runs put the level (0/−1) at 1.36 eV.", "N₂ is taken as no richer than at 1000 K and 1 bar, and all else is at 0 K.", "In GaN, two holes that spread as far over their neighbours as this one still came out about 0.2 eV too deep, or 6% of its gap, in the larger supercell. HSE06 often makes so wide a gap too narrow, by a few tenths of an eV or, in the widest, by over 2 eV, so levels may lie further from one edge or both than is given, and one just inside the true gap may be missed. The edges' error also passes into the formation energies of charged states, and of those with a shallow or localised carrier.", "The chemical potentials rest on energies at 0 K in r²SCAN, by our DFT code, of the elements, the host and any competing phases, each relaxed within its symmetry and searched for lower magnetic states in small cells. Those phases were picked from lists of known and predicted crystals by earlier calculations and learned potentials' estimates, so one may have been missed. Unmeasured cells that seem to be only the host with a little of the guest weren't counted."], "on HSE06": ["Our DFT code then relaxed the perfect cell and five of the defect's structures in HSE06, on the same lattice. The perfect cell's atoms hardly moved. The valence-band top and the gap of 3.21 eV are HSE06's by our DFT code for the crystal's own cell, whose atoms were relaxed likewise, but on a k-mesh and with its symmetry kept. That hardly changed the gap.", "At each structure's end our DFT code searched for a lower electronic state, with the net spin free. The atoms were held in that search, so it can miss a state that is lower only once they have moved. For the states that count it found none more than 0.03 eV lower.", "With r²SCAN, VASP also relaxed the states that are stable or nearly so in a larger supercell, of 140 atoms whose images lie 12.2 Å apart, and corrected them likewise. That changed their energies by +0.09 eV at +1, +0.13 eV at 0, +0.08 eV at −1 and −0.23 eV at −2. HSE06 wasn't run in that cell, and its energies at those charges are given the same changes. A still larger cell might move a level by up to as much again, either way. Any other charge takes the change of the nearest one that was repeated without a trapped carrier. Where its own hole is spread and not trapped, that state takes the change of the one without it.", "As the Fermi level rises through the gap, the defect's charge goes from +1 to 0, then −1, then −2. (+1/0) lies 0.69 eV above the valence-band top and 2.52 eV below the conduction-band bottom. (0/−1) lies 1.23 eV above the valence-band top and 1.99 eV below the conduction-band bottom. (−1/−2) lies 1.83 eV above the valence-band top and 1.38 eV below the conduction-band bottom.", "Counting from the valence-band top, the study from r²SCAN's energies, in the same gap, has (+1/0) at 0.85 eV; (0/−1) unsettled at 1.37 eV; (−1/−2) at 2.16 eV. That study's energy at a charge of −1 isn't plain r²SCAN's, whose self-interaction tends to spread a carrier. The trapped hole's energy is taken from its orbital, as calculated in the same structure without that carrier.", "At a charge of −2, it has 4 N at 2.21 to 2.25 Å, where Ga had 4 N at 1.95 Å. At a charge of −1, with one unpaired electron and 63% of the atoms' spin on one N and one Ag, it has 4 N at 2.15 to 2.20 Å, where Ga had 4 N at 1.95 Å. At a charge of 0, with two unpaired electrons and 72% of the atoms' spin on one Ag and three N, it has 4 N at 2.15 Å, where Ga had 4 N at 1.95 Å. At a charge of +1, with three unpaired electrons and 79% of the atoms' spin on one Ag and four N, it has 4 N at 2.14 Å, where Ga had 4 N at 1.95 Å.", "The defect's own relaxation in HSE06 gained 0.00 eV at +1, 0.01 eV at 0, 0.01 eV at −1 and 0.00 eV at −2. With self-interaction taken out, the study in r²SCAN traps a hole 2.16 eV from the valence-band top, at a charge of −1. Methods can differ by half an eV or more on such a carrier, even on one structure.", "At a charge of −1 the defect can capture an electron from the conduction-band bottom, which frees 1.38 eV. The atoms then move, by 1.1 amu^½ Å in mass-weighted distance, and give 0.47 eV to phonons, so the emission peaks at 0.91 eV. That relaxation includes its change of +0.05 eV from the first supercell to the larger one in r²SCAN, since that cell changed the two charges' energies unequally. Of the first supercell's 0.42 eV, 0.17 eV is the correction for the cell's size, mostly for the ions' polarisation beyond it. The motion and its forces are only those within the cell. By the forces that set off that motion, the phonons' mean energy is 68 meV, and so the Huang–Rhys factor is 6.9. That makes the band 0.42 eV wide at half its height in the cold, and 0.45 eV at 300 K. The two states' parabolas cross 0.45 eV up, which is the classical barrier to capture without light. Any error in HSE06's gap passes into these energies. Stiff modes rule the phonons' mean energy, so the Huang–Rhys factor is a lower bound. This isn't the light of a transition within Ag's own d or f shells, which wasn't calculated. This hybrid's light, as it's calculated here, wasn't checked against measurement.", "Where Ag has a partly filled d or f shell, its levels are less sure, since its starting structures and spins come from semilocal functionals, and a hybrid too can misplace such a shell.", "HSE06 often makes so wide a gap too narrow, by a few tenths of an eV or, in the widest, by over 2 eV, so levels may lie further from one edge or both than is given, and one just inside the true gap may be missed.", "The search can miss holes that are trapped on separate anions, and the hybrid was given a further start for them only where its notes say so, on one choice of atoms. So a state with several holes may lie lower than any here, by some tenths of an eV or more, which would move or add levels on the valence band's side."], "on DD-RSH-CAM": ["Our DFT code then relaxed the perfect cell and five of the defect's structures in DD-RSH-CAM, on the same lattice. The perfect cell's atoms hardly moved. The valence-band top and the gap of 3.63 eV are DD-RSH-CAM's by our DFT code for the crystal's own cell, whose atoms were relaxed likewise, but on a k-mesh and with its symmetry kept. That hardly changed the gap. DD-RSH-CAM's share of exact exchange falls from 100% at short range to 18% at long range, which is the inverse of the crystal's electronic permittivity, and is half way between at 0.3 Å.", "At each structure's end our DFT code searched for a lower electronic state, with the net spin free. The atoms were held in that search, so it can miss a state that is lower only once they have moved. For the states that count it found none more than 0.03 eV lower.", "With r²SCAN, VASP also relaxed the states that are stable or nearly so in a larger supercell, of 140 atoms whose images lie 12.2 Å apart, and corrected them likewise. That changed their energies by +0.09 eV at +1, +0.13 eV at 0, +0.08 eV at −1 and −0.23 eV at −2. DD-RSH-CAM wasn't run in that cell, and its energies at those charges are given the same changes. A still larger cell might move a level by up to as much again, either way. Any other charge takes the change of the nearest one that was repeated without a trapped carrier. Where its own hole is spread and not trapped, that state takes the change of the one without it.", "As the Fermi level rises through the gap, the defect's charge goes from +1 to 0, then −1, then −2. (+1/0) lies 1.16 eV above the valence-band top and 2.47 eV below the conduction-band bottom. (0/−1) lies 1.61 eV above the valence-band top and 2.02 eV below the conduction-band bottom. (−1/−2) lies 2.18 eV above the valence-band top and 1.45 eV below the conduction-band bottom.", "Counting from the valence-band top, the study from r²SCAN's energies, in HSE06's gap of 3.2 eV, has (+1/0) at 0.85 eV; (0/−1) unsettled at 1.37 eV; (−1/−2) at 2.16 eV. That puts (+1/0) 2.37 eV and (−1/−2) 1.05 eV below HSE06's conduction-band bottom. That study's energy at a charge of −1 isn't plain r²SCAN's, whose self-interaction tends to spread a carrier. The trapped hole's energy is taken from its orbital, as calculated in the same structure without that carrier.", "At a charge of −2, it has 4 N at 2.22 to 2.26 Å, where Ga had 4 N at 1.95 Å. At a charge of −1, with one unpaired electron and 66% of the atoms' spin on one N and one Ag, it has 4 N at 2.16 to 2.21 Å, where Ga had 4 N at 1.95 Å. At a charge of 0, with two unpaired electrons and 75% of the atoms' spin on three N and one Ag, it has 4 N at 2.15 to 2.19 Å, where Ga had 4 N at 1.95 Å. At a charge of +1, with three unpaired electrons and 81% of the atoms' spin on one Ag and four N, it has 4 N at 2.16 Å, where Ga had 4 N at 1.95 Å.", "The defect's own relaxation in DD-RSH-CAM gained 0.03 eV at +1, 0.04 eV at 0, 0.02 eV at −1 and 0.01 eV at −2. With self-interaction taken out, the study in r²SCAN traps a hole 2.16 eV from the valence-band top, at a charge of −1. Methods can differ by half an eV or more on such a carrier, even on one structure.", "At a charge of 0 the defect can capture an electron from the conduction-band bottom, which frees 2.02 eV. The atoms then move, by 1.3 amu^½ Å in mass-weighted distance, and give 0.40 eV to phonons, so the emission peaks at 1.62 eV. Of that relaxation, 0.16 eV is the correction for the cell's size, mostly for the ions' polarisation beyond it. The motion and its forces are only those within the cell. By the forces that set off that motion, the phonons' mean energy is 63 meV, and so the Huang–Rhys factor is 6.4. That makes the band 0.37 eV wide at half its height in the cold, and 0.41 eV at 300 K. The two states' parabolas cross 1.6 eV up, which is the classical barrier to capture without light. Any error in DD-RSH-CAM's gap passes into these energies. Stiff modes rule the phonons' mean energy, so the Huang–Rhys factor is a lower bound. This isn't the light of a transition within Ag's own d or f shells, which wasn't calculated. This hybrid's light, as it's calculated here, wasn't checked against measurement.", "Where Ag has a partly filled d or f shell, its levels are less sure, since its starting structures and spins come from semilocal functionals, and a hybrid too can misplace such a shell.", "The search can miss holes that are trapped on separate anions, and the hybrid was given a further start for them only where its notes say so, on one choice of atoms. So a state with several holes may lie lower than any here, by some tenths of an eV or more, which would move or add levels on the valence band's side."]}, "run_times": ["HSE06 single point, with a search for lower states, in our DFT code (72 atoms): 183 s on 8 vCPUs (AMD EPYC).", "HSE06 relaxation, with a search for lower states, in our DFT code (72 atoms): 93 s on 8 vCPUs (AMD EPYC).", "HSE06 band edges of the host in our DFT code (4 atoms): 6 s on 16 vCPUs (AMD EPYC).", "HSE06 relaxation of the host's own cell in our DFT code (4 atoms): 14 s on 8 vCPUs (Intel Xeon).", "HSE06 band edges of the host in our DFT code (4 atoms): 13 s on 8 vCPUs (AMD EPYC).", "HSE06 relaxation, with a search for lower states, in our DFT code, 5 runs (72 atoms): 18 to 33 s each on one H200.", "DD-RSH-CAM single point, with a search for lower states, in our DFT code (72 atoms): 326 s on 8 vCPUs (AMD EPYC).", "DD-RSH-CAM relaxation, with a search for lower states, in our DFT code (72 atoms): 157 s on 8 vCPUs (AMD EPYC).", "DD-RSH-CAM band edges of the host in our DFT code (4 atoms): 7 s on 16 vCPUs (AMD EPYC).", "DD-RSH-CAM relaxation of the host's own cell in our DFT code (4 atoms): 15 s on 8 vCPUs (AMD EPYC).", "DD-RSH-CAM band edges of the host in our DFT code (4 atoms): 21 s on 8 vCPUs (Intel Xeon).", "DD-RSH-CAM relaxation, with a search for lower states, in our DFT code, 5 runs (72 atoms): 27 to 63 s each on one H200.", "HSE06 single point, with a search for lower states, in our DFT code (72 atoms): 10 s on one H200.", "DD-RSH-CAM single point, with a search for lower states, in our DFT code (72 atoms): 33 s on one H200.", "HSE06 single point of a reference in our DFT code, 2 runs (1 to 4 atoms): 20 to 38 s each on 8 vCPUs (AMD EPYC).", "r²SCAN single point, with a search for lower states, in our DFT code, 5 runs (72 atoms): 39 to 323 s each on 8 vCPUs (AMD EPYC, Intel Xeon).", "r²SCAN single point of a reference in our DFT code, 2 runs (1 to 4 atoms): 4 to 7 s each on 8 vCPUs (AMD EPYC)."]}